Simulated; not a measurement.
{"formula": "Tl3Mg2MnCl9", "space_group": "P-3m1", "property": "magnetic ground state among collinear orders", "method": {"name": "r²SCAN+U+rVV10 (U = 1.7 eV on Mn)", "program": "dft", "known_error": "On oxides and halides with a U in our tests, it told rightly whether a magnet has a net moment or is an antiferromagnet in 158 of 184, missed measured ordered moments by 0.3 μB on average, and gave an order to 10 of 11 that really have none. Its competing phases and elements may have used any of our builds. Put on one zero, their energies agreed within 0.13 meV per atom in nine of ten, but about one magnetic run in fifty ended in another state."}, "notes": ["The moments are spins alone, and a site's is that within a sphere whose radius is about 0.4 of its atom's shortest bond.", "The values with spin–orbit coupling rest on a further run, with no atom moved and the spins started along c. All the others leave it out.", "In our tests on five chlorides and bromides, the gap in r²SCAN with a U was up to 1.5 eV too narrow.", "With spin–orbit coupling a gap in r²SCAN+U+rVV10 is usually too narrow, so it needn't be nearer the real one than the gap without.", "The nearest spins form triangles, whose three spins can't all be opposed. So a non-collinear order, which this search leaves out, may be lower."], "caution": "Some of these results are doubtful; see the notes after them.", "structure": {"cell": {"a": 7.014, "c": 8.591}, "sites": [["Tl", "1a", 0, 0, 0], ["Tl", "2d", "1/3", "2/3", 0.3347], ["Mg", "2d", "1/3", "2/3", 0.8356], ["Mn", "1b", 0, 0, 0.5], ["Cl", "3e", 0.5, 0, 0], ["Cl", "6i", 0.1679, 0.8321, 0.6684]], "relaxed_in": "r²SCAN+U+rVV10 (U = 1.7 eV on Mn)", "starting_structure": "a calculated one from the Alexandria database"}, "values": {"magnetic_order": "antiferromagnetic", "kind_of_order_is_decided_in_this_method": true, "net_moment_μB_per_formula_unit": 0.0, "site_moments_μB": {"Mn": [4.46, -4.46]}, "with_spin_orbit": {"sizes_of_spin_moments_μB": {"Mn": 4.46}}, "without_it_on_the_same_k_points": {"sizes_of_spin_moments_μB": {"Mn": 4.46}}, "list_of_orders": [{"order": "the ground state's order (spins opposed in 2/3 of the Mn–Mn pairs at 7.01 Å and all at 8.59 Å)", "energy_meV_per_magnetic_atom": -1.6}, {"order": "spins opposed in 2/3 of the Mn–Mn pairs at 7.01 Å and none at 8.59 Å", "energy_meV_per_magnetic_atom": -1.6}, {"order": "spins opposed in none of the Mn–Mn pairs at 7.01 Å and all at 8.59 Å", "energy_meV_per_magnetic_atom": -0.1}, {"order": "parallel spins", "energy_meV_per_magnetic_atom": 0}]}, "ground_state": {"method": "r²SCAN+U+rVV10", "program": "dft", "energy_above_hull_meV_per_atom": 16}, "notes_on_the_results": {"notes": ["By their coarse meshes of k-points, the list's energies can be several meV off.", "Spins are opposed in 2/3 of the Mn–Mn pairs at 7.01 Å and in all at 8.59 Å. The spins form alternating (011) layers, 5.0 Å apart. With its spins parallel, the net moment is 5.00 μB per formula unit, which counts the spin outside the spheres too. The spins lie 7.0 Å or more apart and hardly couple, so they would be paramagnetic at all but the lowest temperatures.", "This is the lowest state found from four collinear starts. The list's distances and energies, per Mn, are from rougher runs with fewer k-points, on the structure relaxed from parallel spins. With the full k-points, and relaxed only where that promised a gain, this state lies 1.6 meV per Mn below parallel spins. Relaxing this order promised next to no gain, so its structure is the one to which the parallel start relaxed.", "The ground state's band edges weren't searched for again with spin–orbit coupling, so its gap with that may be too wide."]}}